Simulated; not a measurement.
{"material": "amorphous Ca₀.₈Ta₀.₂O₁.₃ on GaN", "family": "amorphous insulators on GaN and silicon carbide", "design": {"channel": "GaN", "host": "Ca", "guest": "Ta", "share": 0.2, "nitrogen": 0}, "what": "one cell of amorphous Ca₀.₈Ta₀.₂O₁.₃", "formula": "Ca40Ta10O65", "method": "Quenched from the melt with the learned potential PET-MAD, which also gave the vibrations, and relaxed with its cell in r²SCAN (our DFT code). The gap with vibrations is from one snapshot, so its difference from the gap at rest is noisy. A gap is at Γ. It passes over one filled level for every 20 anions, and up to as many empty ones that are spread over fewer than ten atoms. Our DFT code is version 0.2.0, and VASP is version 6.6.1, in our patched build r10. PET-MAD gives forces in two ways, as the gradient of its energy and by a quicker direct prediction, which needn't agree with it. This cell was quenched with the gradient, and the glasses in the method's own check against measurements with the direct forces. The optical permittivity is from r²SCAN in VASP.", "check_against_measurements": {"summary": "Barriers for holes were compared with 18 photoemission values from three groups, mostly of simple oxides on GaN. A change of insulator within one group's values was 0.63 eV off, against 1.03 eV for predicting no change, but among the metal oxides alone it was hardly better than predicting no change. Barriers for electrons failed the same check (1.6 eV off, no better than no change), and oxynitrides, the interface's own dipole and the other properties are unchecked.", "properties": {"barrier for holes": {"bar": "missed, with an error in a change of 0.63 eV, where 0.5 was allowed and predicting no change gives 1.03", "least_change_taken_as_resolved": "0.65 eV"}}, "failed": {"barrier for electrons": "an error in a change of 1.63 eV, against a bar of 0.50 and 1.60 for predicting no change"}}, "known_limit": "Against 12 measured cases on GaN and SiC, ten of this method's conduction edges were within about 0.8 eV, as often high as low. MgO's was about 3 eV too low, and that of an oxide of Al and Ti 1.5 eV too high. So a change in the barrier for electrons between insulators was no better than predicting none.", "caveats": ["By our own rule, a cell is partly crystallised if its cations' strongest Bragg peak is over half a perfect crystal's. Glassy ones have 0.15 to 0.4 of it, and some lie between.", "The hybrid's gaps of these glasses can miss those of real films by about 2 eV either way. Silica's is 9.9 eV against a measured 8.9 (Afanas'ev and Stesmans, 2000), and MgO's barriers on GaN are 2.3 eV for holes and 0.1 for electrons, against a measured 1.2 and 2.8 (Supardan and colleagues, 2019)."], "quench_ps": 13.8, "partly_crystallised": false, "density_g_cm3": 4.204, "optical_permittivity_zz": 3.392, "gap_ev": {"r2scan": 3.605, "hse06": 4.557, "dielectric_dependent_pbe0": 5.681, "dielectric_dependent_pbe0_with_vibrations": 5.338}, "cations": {"Ca": {"anions_around": 5.425, "median_bond_angstrom": 2.338}, "Ta": {"anions_around": 5.4, "median_bond_angstrom": 1.95}}, "largest_force_left_ev_angstrom": 0.018, "structure_from_learned_potential": {"lattice_angstrom": [[12.146, 0.0, 0.0], [0.0, 12.146, 0.0], [0.0, 0.0, 12.146]], "sites_fractional": [["O", 0.1409, 0.4911, 0.2235], ["O", 0.0406, 0.4057, 0.0077], ["O", 0.5783, 0.4808, 0.0257], ["O", 0.6317, 0.2925, 0.1357], ["Ca", 0.647, 0.222, 0.5355], ["O", 0.9949, 0.9534, 0.5199], ["O", 0.508, 0.8027, 0.92], ["Ca", 0.5328, 0.2048, 0.3013], ["Ca", 0.382, 0.3319, 0.6504], ["Ca", 0.7529, 0.4259, 0.0563], ["O", 0.4504, 0.3775, 0.2473], ["Ca", 0.0741, 0.7531, 0.903], ["Ca", 0.9358, 0.4914, 0.8749], ["Ta", 0.5985, 0.9339, 0.9304], ["Ca", 0.8627, 0.2799, 0.7317], ["O", 0.6623, 0.0776, 0.3054], ["Ca", 0.2068, 0.4849, 0.9597], ["Ca", 0.5044, 0.7551, 0.7372], ["Ca", 0.3279, 0.7892, 0.9812], ["Ca", 0.9289, 0.5579, 0.6253], ["O", 0.7226, 0.5944, 0.3861], ["O", 0.1727, 0.9432, 0.2492], ["O", 0.9945, 0.4838, 0.4678], ["O", 0.2272, 0.9808, 0.558], ["Ca", 0.3207, 0.3373, 0.3899], ["Ca", 0.3417, 0.5553, 0.2228], ["O", 0.6453, 0.1322, 0.7094], ["O", 0.1825, 0.1195, 0.8426], ["O", 0.4795, 0.2969, 0.4837], ["O", 0.4079, 0.9109, 0.683], ["O", 0.8391, 0.0544, 0.1005], ["Ca", 0.3689, 0.851, 0.2768], ["O", 0.5095, 0.0502, 0.8613], ["Ta", 0.4967, 0.3704, 0.0944], ["Ta", 0.8662, 0.9619, 0.9669], ["O", 0.5854, 0.7644, 0.4691], ["Ca", 0.1331, 0.5958, 0.4061], ["Ca", 0.9483, 0.2368, 0.0242], ["O", 0.9812, 0.1831, 0.5954], ["O", 0.55, 0.8479, 0.2707], ["O", 0.7629, 0.5696, 0.71], ["O", 0.1632, 0.8915, 0.9867], ["O", 0.6694, 0.6712, 0.1619], ["O", 0.8729, 0.7292, 0.5655], ["Ca", 0.3575, 0.1088, 0.4977], ["Ta", 0.634, 0.4754, 0.6995], ["O", 0.5629, 0.5312, 0.5759], ["Ta", 0.5137, 0.0356, 0.6924], ["O", 0.2864, 0.0727, 0.0299], ["O", 0.6217, 0.9026, 0.743], ["Ta", 0.9232, 0.0819, 0.4916], ["Ca", 0.6349, 0.2174, 0.8832], ["Ca", 0.418, 0.6533, 0.4817], ["Ta", 0.1451, 0.0438, 0.9725], ["O", 0.9908, 0.6508, 0.7783], ["Ca", 0.1277, 0.7734, 0.1577], ["O", 0.9783, 0.0629, 0.9195], ["O", 0.7653, 0.819, 0.3059], ["O", 0.8006, 0.593, 0.9669], ["O", 0.9012, 0.3612, 0.1727], ["Ca", 0.0073, 0.8116, 0.6562], ["Ca", 0.4395, 0.4762, 0.8752], ["O", 0.4998, 0.6155, 0.3133], ["Ca", 0.1391, 0.8747, 0.416], ["O", 0.3007, 0.5198, 0.4144], ["O", 0.0569, 0.744, 0.3198], ["O", 0.149, 0.7321, 0.5608], ["O", 0.7282, 0.3624, 0.6396], ["O", 0.7082, 0.3179, 0.3765], ["O", 0.9054, 0.5718, 0.2294], ["O", 0.307, 0.7303, 0.1553], ["Ta", 0.6254, 0.7116, 0.3059], ["O", 0.2335, 0.2548, 0.551], ["Ca", 0.1634, 0.1133, 0.6622], ["Ca", 0.7047, 0.6696, 0.5534], ["Ca", 0.2394, 0.1042, 0.2034], ["Ca", 0.9869, 0.9945, 0.2064], ["O", 0.3551, 0.6985, 0.6539], ["O", 0.4682, 0.2754, 0.9753], ["Ca", 0.3622, 0.1571, 0.8867], ["Ca", 0.2105, 0.6079, 0.7254], ["O", 0.8108, 0.3139, 0.9102], ["Ca", 0.845, 0.4447, 0.356], ["O", 0.5707, 0.5903, 0.8061], ["Ca", 0.8907, 0.7099, 0.3799], ["O", 0.8938, 0.8819, 0.8218], ["O", 0.5411, 0.3661, 0.7666], ["O", 0.9873, 0.4047, 0.7174], ["Ca", 0.7738, 0.993, 0.7178], ["Ca", 0.6417, 0.941, 0.429], ["O", 0.286, 0.4412, 0.7807], ["Ca", 0.6182, 0.6571, 0.9889], ["O", 0.3207, 0.8138, 0.4532], ["O", 0.734, 0.0369, 0.8998], ["Ta", 0.2738, 0.8353, 0.6164], ["O", 0.0343, 0.6221, 0.0547], ["O", 0.7799, 0.0567, 0.5342], ["Ta", 0.0118, 0.4922, 0.1445], ["O", 0.5548, 0.9827, 0.0626], ["Ca", 0.8115, 0.7112, 0.8224], ["O", 0.9359, 0.1178, 0.3434], ["O", 0.0825, 0.1189, 0.0984], ["O", 0.2348, 0.6555, 0.9009], ["Ca", 0.7795, 0.2037, 0.2458], ["Ca", 0.5734, 0.4496, 0.3953], ["Ca", 0.6864, 0.945, 0.1835], ["O", 0.9483, 0.8626, 0.0616], ["O", 0.3964, 0.1427, 0.6957], ["O", 0.3562, 0.156, 0.3239], ["Ca", 0.076, 0.3504, 0.5675], ["O", 0.7311, 0.8424, 0.9831], ["O", 0.3623, 0.4598, 0.0556], ["O", 0.1787, 0.8413, 0.7415], ["O", 0.5324, 0.0477, 0.537], ["Ca", 0.8462, 0.7057, 0.1108]]}, "structure_after_r2scan": {"lattice_angstrom": [[12.298, 0.027, 0.066], [0.027, 11.676, -0.181], [0.066, -0.181, 12.251]], "sites_fractional": [["O", 0.1429, 0.4938, 0.2167], ["O", 0.0373, 0.4098, 0.0046], ["O", 0.568, 0.4785, 0.0232], ["O", 0.6134, 0.3326, 0.1908], ["Ca", 0.6501, 0.2083, 0.5295], ["O", 0.9831, 0.9335, 0.4899], ["O", 0.5042, 0.8111, 0.9343], ["Ca", 0.5139, 0.1708, 0.2842], ["Ca", 0.3858, 0.3357, 0.6482], ["Ca", 0.7403, 0.4523, 0.079], ["O", 0.3893, 0.303, 0.2148], ["Ca", 0.0758, 0.7548, 0.9046], ["Ca", 0.9278, 0.4878, 0.8751], ["Ta", 0.5943, 0.9478, 0.9393], ["Ca", 0.8722, 0.2685, 0.735], ["O", 0.6663, 0.0777, 0.312], ["Ca", 0.2067, 0.475, 0.9603], ["Ca", 0.487, 0.753, 0.7522], ["Ca", 0.3249, 0.8033, 0.9915], ["Ca", 0.9322, 0.5607, 0.6257], ["O", 0.7312, 0.5902, 0.3871], ["O", 0.1534, 0.9672, 0.2447], ["O", 0.0032, 0.4864, 0.4686], ["O", 0.2144, 0.9783, 0.5677], ["Ca", 0.3231, 0.3414, 0.389], ["Ca", 0.3329, 0.5675, 0.2178], ["O", 0.638, 0.1238, 0.7046], ["O", 0.1835, 0.1362, 0.847], ["O", 0.4832, 0.2811, 0.4563], ["O", 0.3978, 0.9058, 0.6831], ["O", 0.8341, 0.0762, 0.0966], ["Ca", 0.384, 0.8714, 0.2839], ["O", 0.502, 0.0506, 0.8599], ["Ta", 0.4857, 0.3627, 0.0997], ["Ta", 0.8629, 0.9732, 0.9649], ["O", 0.5871, 0.7559, 0.4542], ["Ca", 0.1368, 0.5997, 0.4048], ["Ca", 0.9376, 0.245, 0.0254], ["O", 0.9887, 0.1662, 0.5968], ["O", 0.559, 0.8309, 0.2518], ["O", 0.7642, 0.5628, 0.7036], ["O", 0.1588, 0.9003, 0.989], ["O", 0.6861, 0.6346, 0.1609], ["O", 0.863, 0.7396, 0.5772], ["Ca", 0.3596, 0.0912, 0.4963], ["Ta", 0.634, 0.4697, 0.7035], ["O", 0.5684, 0.514, 0.5747], ["Ta", 0.5093, 0.0284, 0.6918], ["O", 0.2897, 0.0816, 0.0259], ["O", 0.6121, 0.892, 0.7405], ["Ta", 0.9208, 0.0749, 0.4871], ["Ca", 0.6415, 0.2318, 0.8648], ["Ca", 0.4255, 0.649, 0.4748], ["Ta", 0.1466, 0.0597, 0.9745], ["O", 0.9905, 0.6517, 0.7787], ["Ca", 0.1269, 0.7886, 0.161], ["O", 0.9793, 0.0714, 0.9223], ["O", 0.7685, 0.8135, 0.2948], ["O", 0.801, 0.6008, 0.9647], ["O", 0.8981, 0.3709, 0.1727], ["Ca", 0.0086, 0.8188, 0.6576], ["Ca", 0.4374, 0.4927, 0.8824], ["O", 0.5111, 0.5897, 0.3027], ["Ca", 0.1484, 0.8893, 0.408], ["O", 0.3047, 0.5241, 0.402], ["O", 0.0655, 0.749, 0.322], ["O", 0.144, 0.7277, 0.5573], ["O", 0.7206, 0.3386, 0.666], ["O", 0.7419, 0.3189, 0.4053], ["O", 0.9149, 0.5862, 0.2343], ["O", 0.3054, 0.747, 0.1623], ["Ta", 0.6333, 0.6947, 0.2987], ["O", 0.2395, 0.2593, 0.54], ["Ca", 0.1769, 0.1289, 0.6689], ["Ca", 0.7012, 0.6665, 0.5536], ["Ca", 0.2516, 0.1224, 0.2005], ["Ca", 0.9881, 0.0204, 0.1999], ["O", 0.3516, 0.6836, 0.6472], ["O", 0.4929, 0.2561, 0.9881], ["Ca", 0.3636, 0.1738, 0.8848], ["Ca", 0.2088, 0.6021, 0.732], ["O", 0.8117, 0.3218, 0.9084], ["Ca", 0.8626, 0.4513, 0.3566], ["O", 0.5767, 0.5954, 0.8082], ["Ca", 0.9, 0.7335, 0.3889], ["O", 0.8887, 0.8883, 0.8213], ["O", 0.5294, 0.3684, 0.7716], ["O", 0.9898, 0.4, 0.7105], ["Ca", 0.7633, 0.9815, 0.714], ["Ca", 0.6479, 0.9347, 0.4264], ["O", 0.2893, 0.4288, 0.7884], ["Ca", 0.621, 0.6634, 0.9935], ["O", 0.3228, 0.8138, 0.4549], ["O", 0.7288, 0.044, 0.8953], ["Ta", 0.2674, 0.8258, 0.6142], ["O", 0.0342, 0.6338, 0.0561], ["O", 0.7802, 0.0486, 0.5354], ["Ta", 0.0135, 0.5, 0.1428], ["O", 0.5616, 0.0105, 0.071], ["Ca", 0.8079, 0.712, 0.8178], ["O", 0.9305, 0.1296, 0.3473], ["O", 0.0884, 0.1445, 0.0971], ["O", 0.2455, 0.6526, 0.9059], ["Ca", 0.7756, 0.214, 0.2557], ["Ca", 0.5967, 0.4301, 0.3856], ["Ca", 0.692, 0.9451, 0.1808], ["O", 0.9415, 0.8755, 0.0602], ["O", 0.3924, 0.1441, 0.6926], ["O", 0.3715, 0.0638, 0.3196], ["Ca", 0.0715, 0.3415, 0.5565], ["O", 0.725, 0.8521, 0.9917], ["O", 0.3602, 0.4584, 0.0568], ["O", 0.1782, 0.8263, 0.7445], ["O", 0.5306, 0.0319, 0.5378], ["Ca", 0.8504, 0.7144, 0.114]]}, "run_times": ["r²SCAN and HSE06 on the channel's crystal in our DFT code (4 atoms): 11 s on 16 vCPUs (Intel Xeon).", "melt and quench of the insulator on the channel with PET-MAD, 10 runs (292 atoms): 1,267 to 3,493 s each on 16 vCPUs (AMD EPYC, Intel Xeon).", "r²SCAN relaxation of the stack in our DFT code, 10 runs (382 atoms): 546 to 2,180 s each on 16 vCPUs (Intel Xeon).", "melt, quench and vibrations of the glass with PET-MAD, on its energy's gradient, 6 runs (115 atoms): 4,521 to 5,007 s each on 4 vCPUs (AMD EPYC).", "r²SCAN relaxation of the glass in our DFT code, 6 runs (115 atoms): 109 to 456 s each on 16 vCPUs (AMD EPYC, Intel Xeon).", "levels of the glass in our DFT code, once with HSE06 and twice with dielectric-dependent PBE0, 6 runs (115 atoms): 312 to 505 s each on 16 vCPUs (AMD EPYC, Intel Xeon)."]}